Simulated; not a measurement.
{"formula": "InSbTe3", "space_group": "P2_1/m", "property": "band gap", "method": {"name": "HSE06, without phonons or spin–orbit coupling, but for the values that name the coupling", "program": "dft", "known_error": "In our tests HSE06 closed several narrow gaps, of up to 0.3 eV, and an optical one of 0.75 eV. A zero can also be false where the real crystal has a lower symmetry."}, "notes": ["The calculation keeps the crystal's symmetry, so it could miss a gap that needs orbitals or charges to order, or atoms to pair."], "caution": "The crystal's structure or ground state is in some doubt; see the notes after the results.", "values": {"band_gap_eV": 0.0, "band_gap_with_spin_orbit_eV": 0.0}, "structure": {"cell": {"a": 7.307, "b": 4.265, "c": 10.374, "beta": 89.34}, "sites": [["In", "2e", 0.0833, 0.25, 0.1871], ["Sb", "2e", 0.4122, 0.25, 0.8083], ["Te", "2e", 0.0808, 0.25, 0.6554], ["Te", "2e", 0.4186, 0.25, 0.3479], ["Te", "2e", 0.7631, 0.25, -0.0044]], "relaxed_in": "r²SCAN+rVV10", "starting_structure": "a calculated one from the Alexandria database"}, "ground_state": {"method": "r²SCAN+rVV10", "program": "dft", "energy_above_hull_meV_per_atom": 13, "band_gap_eV": 0.0, "band_gap_with_spin_orbit_eV": 0.0, "magnetic_order": "none"}, "notes_on_the_results": {"notes": ["The valence and conduction bands overlap, by at least 0.03 eV.", "When HSE06 is made self-consistent with spin–orbit coupling, any gap is still under 0.05 eV.", "The remaining notes are on the crystal's structure and ground state.", "The crystal's relaxation moved far from the starting structure.", "The ground state's bands, in r²SCAN+rVV10, touch or overlap only slightly, and that functional can close a real gap."]}, "run_times": {"this_property": ["HSE06 single point with band energies (10 atoms, 72 k-points, bands at 10 k-points): 40 s on 32 vCPUs (AMD EPYC).", "HSE06+SOC single point with band energies (10 atoms, 72 k-points, bands at 3 k-points): 5.5 min on 32 vCPUs (AMD EPYC).", "Together these used 3.3 vCPU-hours."]}}